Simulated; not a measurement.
{"material": "amorphous TeO₂", "defect": "F in place of O", "method": "These results are calculated by density functional theory, in the hybrid HSE06 unless a key names another functional. The film is modelled by 6 periodic cells, with no surface, which were chosen from 8 for a low energy and a wide gap. First the learned potential PET-MAD-S 1.6 quenched them from the melt at about 50 K/ps, with springs to keep hot anions from pairing. r²SCAN then aged each by keeping whichever of over 100 local disturbances lowered it, and r²SCAN+rVV10 relaxed it to zero stress. Plain r²SCAN then relaxed its atoms once more. Each site is a random O atom of a cell. The film only relaxes about the defect, and isn't melted or annealed with it, so an impurity that was there during growth may be bonded otherwise. Our plane-wave PAW DFT code relaxed each charge at fixed volume and spin, first in r²SCAN (500 eV) from distorted starts and from the neighbouring charges' structures, and then in HSE06 (450 eV) from the best of those, at Γ. Spin–orbit coupling and zero-point motion are left out. Charged cells have Kumagai and Oba's correction, and vertical levels that of Gake et al., both in our own code, with the film's dielectric constants from perturbation theory in r²SCAN, at Γ in one to three of its cells.", "known_error": "In our tests, mostly on vacancies, H and main-group guests in oxides and nitrides, a site's thermodynamic level in HSE06 moved by 0.05 eV in VASP at the same structures (root mean square), by 0.2 in a cell four times as large, and by 0.2 with 60% more starts, which moved a mean of six sites by 0.1. Most hardly moved, and a few by 1 eV or more. Those starts moved HSE06's vertical levels by 0.4 eV, and formation energies in both HSE06 and r²SCAN by 0.2, apart from two sites in Si₃N₄. Where we compared them, HSE06's gaps of such cells lay from about 1.5 eV under measured ones (SiO₂ and AlN) to about 1 over (Nb₂O₅), so whether a level near an edge is in a real film's gap isn't settled.", "check_against_measurements": "In HSE06, eleven vertical levels in amorphous oxides were 0.9 eV from measured absorption, photoemission and detrapping energies (root mean square), which misses our bar of 0.6, though an absorption also has the attraction that these leave out. The error in a change was 1.2 eV, against 2.1 for predicting none. HSE06's thermodynamic levels in two silicate glasses failed against redox potentials in melts: under 80% of pairs were in order, and changes were worse than predicting none. A melt compensates each charge and these cells don't, and the errors follow the defect's charge, by about 1 eV for each unit.", "definitions": "A level is the Fermi level at which two relaxed charges are equal in energy, whatever barrier lies between them. A vertical level keeps the atoms of its first charge, and has no attraction between electron and hole. Each method's edges are its own highest filled and lowest empty levels of the same cell with nothing added. They can be tail states, and they and the film's own traps can lie on the miscoordinated atoms that a fast quench leaves. U is the level at which a charge gains an electron less that at which it loses one. It is given only at sites where every carrier is on or beside the defect, so its mean needn't be the difference of the mean levels. A carrier counts as spread if under about half of it lies in a sphere of 15 atoms' volume. So small a cell can't hold a shallow, hydrogen-like state. A state with no unpaired electron is spin-restricted. Each method has its own state of each charge, which is the lowest that it found, except that one with a spread carrier has to be 0.7 eV lower to count, and one with a carrier trapped elsewhere 0.5 eV. Charges that weren't tried can be lower, as the film itself can trap further carriers. A bond is any contact within 0.45 Å of the covalent radii's sum that no third atom bridges at over 80°. Formation energies have the Fermi level at the method's own valence edge, and exchange atoms with F₂ molecules and O₂ molecules. They leave out what the glass itself gained, where undoing the defect shows a gain.", "charges_tried": ["+1", "0", "−1"], "sites": 6, "levels": [{"charges": "+1/0", "above_valence_edge_in_hse06_ev": {"mean": 2.96, "standard_deviation": 0.33, "sites": 6}, "below_conduction_edge_in_hse06_ev": {"mean": 0.97, "standard_deviation": 0.3, "sites": 6}, "above_valence_edge_by_site_in_hse06_ev": [3.33, 3.03, 2.9, 3.23, 2.39, 2.86], "above_valence_edge_in_r2scan_ev": {"mean": 2.37, "standard_deviation": 0.3, "sites": 6}, "notes_on_hse06": ["At all 6 sites the spin changes on the atoms beside the F, and hardly on the F itself."]}, {"charges": "0/−1", "above_valence_edge_in_hse06_ev": {"mean": 1.88, "standard_deviation": 0.17, "sites": 6}, "below_conduction_edge_in_hse06_ev": {"mean": 2.04, "standard_deviation": 0.2, "sites": 6}, "above_valence_edge_by_site_in_hse06_ev": [1.73, 2.03, 1.81, 1.65, 2.07, 1.99], "above_valence_edge_where_all_carriers_are_on_or_beside_the_defect_in_hse06_ev": {"mean": 1.87, "standard_deviation": 0.17, "sites": 3}, "above_valence_edge_in_r2scan_ev": {"mean": 1.49, "standard_deviation": 0.14, "sites": 6}, "notes_on_hse06": ["At 3 of the 6 sites the spin changes on the atoms beside the F, and hardly on the F itself.", "At 3 of the 6 sites a carrier lies mainly on the film's atoms beyond the defect's first neighbours at charge −1, in a trap that the film has anyway or that the defect made."]}, {"charges": "+1/−1", "above_valence_edge_in_hse06_ev": {"mean": 2.42, "standard_deviation": 0.11, "sites": 6}, "below_conduction_edge_in_hse06_ev": {"mean": 1.5, "standard_deviation": 0.1, "sites": 6}, "above_valence_edge_by_site_in_hse06_ev": [2.53, 2.53, 2.35, 2.44, 2.23, 2.43], "above_valence_edge_where_all_carriers_are_on_or_beside_the_defect_in_hse06_ev": {"mean": 2.37, "standard_deviation": 0.15, "sites": 3}, "above_valence_edge_in_r2scan_ev": {"mean": 1.93, "standard_deviation": 0.13, "sites": 6}, "notes_on_hse06": ["At 3 of the 6 sites a carrier lies mainly on the film's atoms beyond the defect's first neighbours at charge −1, in a trap that the film has anyway or that the defect made."]}], "vertical_levels": [{"from_charge": "0", "to_charge": "+1", "above_valence_edge_in_hse06_ev": {"mean": 0.45, "standard_deviation": 0.4, "sites": 6}, "below_conduction_edge_in_hse06_ev": {"mean": 3.47, "standard_deviation": 0.42, "sites": 6}, "above_valence_edge_by_site_in_hse06_ev": [0.23, 0.49, -0.03, 1.15, 0.35, 0.5], "notes_on_hse06": ["At 1 of the 6 sites it lies within the valence band."]}, {"from_charge": "0", "to_charge": "−1", "above_valence_edge_in_hse06_ev": {"mean": 3.22, "standard_deviation": 0.38, "sites": 6}, "below_conduction_edge_in_hse06_ev": {"mean": 0.7, "standard_deviation": 0.4, "sites": 6}, "above_valence_edge_by_site_in_hse06_ev": [3.07, 3.32, 2.64, 3.79, 3.12, 3.39]}, {"from_charge": "−1", "to_charge": "0", "above_valence_edge_in_hse06_ev": {"mean": 0.86, "standard_deviation": 0.25, "sites": 2}, "below_conduction_edge_in_hse06_ev": {"mean": 3.11, "standard_deviation": 0.29, "sites": 2}, "above_valence_edge_by_site_in_hse06_ev": [0.69, null, 1.04, null, null, null], "notes_on_hse06": ["At 4 of the 6 sites there is no value, as a carrier lay away from the defect, the orbital nearest the gap wasn't the defect's, the changed state wasn't found on it, or a calculation failed. The mean leaves such sites out."]}], "u_by_charge_in_hse06_ev": {"0": {"mean": -1.0, "standard_deviation": 0.64, "sites": 3}}, "states_in_hse06": [{"charge": "+1", "sites_where_it_is_the_lowest_of_the_charges_tried_somewhere_in_the_gap": 6, "sites_by_unpaired_electrons": {"0": 6}, "bonds_of_the_added_F": {"Te": {"mean_number": 1.0, "mean_length_angstrom": 1.97}}, "formation_energy_in_hse06_ev": {"mean": -3.02, "standard_deviation": 0.2, "sites": 6}, "formation_energy_in_r2scan_ev": {"mean": -2.52, "standard_deviation": 0.21, "sites": 6}}, {"charge": "0", "sites_by_where_its_carriers_lie": {"on or beside the defect": 6}, "sites_where_it_is_the_lowest_of_the_charges_tried_somewhere_in_the_gap": 0, "sites_by_unpaired_electrons": {"1": 6}, "sites_by_element_with_most_spin": {"Te": 6}, "spin_on_the_added_F_where_the_state_has_unpaired_electrons": {"mean": 0.05, "standard_deviation": 0.02, "sites": 6}, "bonds_of_the_added_F": {"Te": {"mean_number": 1.0, "mean_length_angstrom": 2.04}}, "formation_energy_in_hse06_ev": {"mean": -0.06, "standard_deviation": 0.16, "sites": 6}, "formation_energy_in_r2scan_ev": {"mean": -0.16, "standard_deviation": 0.19, "sites": 6}}, {"charge": "−1", "sites_by_where_its_carriers_lie": {"on or beside the defect": 3, "some trapped elsewhere in the film": 3}, "sites_where_it_is_the_lowest_of_the_charges_tried_somewhere_in_the_gap": 6, "sites_by_unpaired_electrons": {"0": 6}, "the_guests_spin_and_bonds_are_of": "the 3 of these sites with no carrier elsewhere", "bonds_of_the_added_F": {"Te": {"mean_number": 1.0, "mean_length_angstrom": 1.97}}, "formation_energy_in_hse06_ev": {"mean": 1.82, "standard_deviation": 0.11, "sites": 6}, "formation_energy_in_r2scan_ev": {"mean": 1.33, "standard_deviation": 0.14, "sites": 6}}], "film": {"cells": 6, "atoms_in_a_cell": {"O": 68, "Te": 34}, "atoms_of_all_its_cells_by_number_of_bonds_in_r2scan": {"O": {"1": 22, "2": 363, "3": 23}, "Te": {"3": 36, "4": 129, "5": 39}}, "density_in_r2scan_rvv10_g_per_cm3": 5.56, "static_dielectric_constant_in_r2scan": 26.13, "electronic_dielectric_constant_in_r2scan": 4.64, "gap_in_hse06_ev": 3.92, "gap_in_r2scan_ev": 3.1, "cells_found_to_trap_one_hole_stably_with_nothing_added_in_hse06": "6 of 6", "level_of_that_hole_above_valence_edge_in_hse06_ev": {"mean": 0.71, "standard_deviation": 0.07, "sites": 6}, "cells_found_to_trap_one_electron_stably_with_nothing_added_in_hse06": "6 of 6", "level_of_that_electron_above_valence_edge_in_hse06_ev": {"mean": 3.03, "standard_deviation": 0.13, "sites": 6}}, "run_times": ["a batch of r²SCAN relaxations in our DFT code, 104 runs (102 atoms): 14 to 765 s each on 16 vCPUs (AMD EPYC).", "a batch of HSE06 relaxations in our DFT code, 41 runs (2 to 102 atoms): 12 to 650 s each on 16 vCPUs (AMD EPYC).", "a batch of HSE06 single points in our DFT code, 6 runs (102 atoms): 89 to 212 s each on 16 vCPUs (AMD EPYC)."]}